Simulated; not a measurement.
{"formula": "CsRb2KI4", "space_group": "P2/m", "property": "electric field gradients and quadrupole couplings", "method": {"name": "r²SCAN+rVV10", "program": "dft", "known_error": "In our tests on 74 crystals, 83 quadrupole couplings of various elements lay typically 10% from the measured ones, and within 25% four times in five, though small ones can be far off."}, "notes": ["The gradients are for atoms at rest. Vzz is the tensor's principal value of largest size. A coupling is the size of eQVzz/h, for the isotope's tabulated quadrupole moment Q (Stone, IAEA, INDC(NDS)-0833, 2021). A site's number counts its element's sites in the structure's order.", "Spin–orbit coupling is left out, which can move the gradients at and beside I. In our tests it moved some heavy elements' by next to nothing, and Bi's in Bi₂Se₃ by over half.", "The remaining notes are on the crystal's structure and ground state.", "The gap of a halide in r²SCAN+rVV10 is typically 25 to 35% too narrow, by our tests.", "With spin–orbit coupling a gap in r²SCAN+rVV10 is usually too narrow, so it needn't be nearer the real one than the gap without."], "values": {"sites": {"Cs": {"Vzz_1e21_V_per_m2": -1.42, "asymmetry": 0.23, "isotope": "133Cs", "quadrupole_coupling_size_MHz": 0.118, "highest_NQR_line_MHz": 0.025}, "Rb1": {"Vzz_1e21_V_per_m2": -0.65, "asymmetry": 0.23, "isotope": "87Rb", "quadrupole_coupling_size_MHz": 2.11, "highest_NQR_line_MHz": 1.06}, "Rb2": {"Vzz_1e21_V_per_m2": 0.57, "asymmetry": 0.28, "isotope": "87Rb", "quadrupole_coupling_size_MHz": 1.85, "highest_NQR_line_MHz": 0.935}, "K": {"Vzz_1e21_V_per_m2": 0.21, "asymmetry": 0.34, "isotope": "39K", "quadrupole_coupling_size_MHz": 0.304, "highest_NQR_line_MHz": 0.155}, "I1": {"Vzz_1e21_V_per_m2": -4.0, "asymmetry": 0.02, "Vzz_axis": "along its bonds to Cs and Rb", "isotope": "127I", "quadrupole_coupling_size_MHz": 66.5, "highest_NQR_line_MHz": 20.0}, "I2": {"Vzz_1e21_V_per_m2": 4.01, "asymmetry": 0.03, "Vzz_axis": "along its bonds to K and Rb", "isotope": "127I", "quadrupole_coupling_size_MHz": 66.7, "highest_NQR_line_MHz": 20.0}}}, "structure": {"cell": {"a": 8.972, "b": 5.179, "c": 9.011, "beta": 109.37}, "sites": [["Cs", "1a", 0, 0, 0], ["Rb", "1e", 0.5, 0.5, 0], ["Rb", "1g", 0.5, 0, 0.5], ["K", "1f", 0, 0.5, 0.5], ["I", "2m", 0.2472, 0, 0.7375], ["I", "2n", 0.256, 0.5, 0.2644]], "relaxed_in": "r²SCAN+rVV10", "starting_structure": "a calculated one from the Alexandria database"}, "ground_state": {"method": "r²SCAN+rVV10", "program": "dft", "energy_above_hull_meV_per_atom": 21, "magnetic_order": "none"}, "notes_on_the_results": {"notes": ["By Löwdin's projections, I1's p orbital along the axis of Vzz holds 1.88 electrons, and the two across it 1.90 each on average; I2's p orbital along the axis of Vzz holds 1.89 electrons, and the two across it 1.86 each on average. These counts move charge from anions to cations, so they compare only between sites with like neighbours, and to about 0.03 electron. In our tests an imbalance of under 0.2 electron followed the gradient poorly."]}, "run_times": {"this_property": ["r²SCAN+rVV10 single point with electric field gradients (8 atoms, 96 k-points): 16 s on 4 vCPUs (AMD EPYC).", "r²SCAN+rVV10 single point (8 atoms, 96 k-points): 20 s on 4 vCPUs (AMD EPYC).", "Together these used 2.4 vCPU-minutes."]}}